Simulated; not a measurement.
{"series": "Core levels of the products of the adsorption of CF2 on hydroxylated crystalline oxides", "what_changes": "the oxide", "about": "These values are gathered from the members' own records, and the series may have further members that aren't given here. A pair of members is compared in the methods that have both. The methods disagree on it if two put it in opposite orders, each by more than any stated margin, and it's otherwise too close to tell if one is within that margin. Signs are counted likewise. A percentage is null where the mean size is within the margin. Agreement between methods doesn't show that they're right.", "quantities": [{"quantity": "F 1s binding energy from the clean face's vacuum level, in eV", "methods_and_checks": ["Plane-wave PAW DFT in VASP 6.6.1, as the difference of total energies with and without a core hole, corrected on a surface for the hole's periodic images. Each functional takes the same structure, which r²SCAN+rVV10 in our DFT code relaxed, mostly from a learned potential's proposal. Each element's binding energies are tied to one measured line, so the functionals' agreement on their size shows little, and it's their changes between members that test them. The runs have a frozen core, and on our test molecules r²SCAN's 2p shifts of Al, Si, P and S were on average 6 to 7% larger than all-electron PySCF's, by up to 0.6 eV, and some metals' were off by as large a share or more. A small shift whose initial- and final-state parts nearly cancel can be off by a larger one. A member with unlike atoms of an element gives the sort that its note names. Unless the quantity names an element, that atom can be of another element from one member to the next, as the one that binds comes first. Outside metals each face has its own zero, its vacuum level, so a change of binding energy between faces includes that of their potentials, and spectra wouldn't show it as it stands. Members can differ in their site and coverage, and their own records have the known errors."], "members": [{"member": "hydroxylated MgO(111), with 13.1 bridging OH per nm²", "note": "1s of F, bonded to 3 Mg of the surface; its sort is unchecked against measurements", "r²SCAN": 688.74, "HSE06": 688.54, "PBEsol": 688.7}, {"member": "α-cristobalite SiO₂(101) with 4.9 single silanols per nm²", "note": "1s of F in CF2, bonded to C; its sort is unchecked against measurements", "r²SCAN": 692.45, "HSE06": 692.46, "PBEsol": 692.44}, {"member": "hydroxylated monoclinic ZrO₂(-111), with 4.5 bridging OH per nm²", "note": "1s of F, bonded to Zr of the surface; its sort is unchecked against measurements", "r²SCAN": 688.43, "HSE06": 688.36, "PBEsol": 688.49}, {"member": "hydroxylated monoclinic HfO₂(-111), with 2.3 terminal OH and 2.3 bridging OH per nm²", "note": "1s of F, bonded to Hf of the surface; its sort is unchecked against measurements", "r²SCAN": 689.32, "HSE06": 689.26, "PBEsol": 689.34}], "agreement": {"margin": 0.1, "all methods": {"on_each_member's_sign": {"agree": 4, "disagree": 0}, "on_each_pair's_order": {"agree": 6, "disagree": 0}}, "HSE06 against r²SCAN": {"on_each_member's_sign": {"agree": 4, "disagree": 0}, "on_each_pair's_order": {"agree": 6, "disagree": 0}, "mean_difference": -0.08, "mean_absolute_difference_as_percent_of_the_mean_size": 0.0, "mean_absolute_difference_in_changes_between_members_as_percent_of_their_mean_size": 5.1}, "PBEsol against r²SCAN": {"on_each_member's_sign": {"agree": 4, "disagree": 0}, "on_each_pair's_order": {"agree": 6, "disagree": 0}, "mean_difference": 0.0075, "mean_absolute_difference_as_percent_of_the_mean_size": 0.0, "mean_absolute_difference_in_changes_between_members_as_percent_of_their_mean_size": 2.6}}}, {"quantity": "shift from free CF2's F bonded to C, in eV", "methods_and_checks": ["Plane-wave PAW DFT in VASP 6.6.1, as the difference of total energies with and without a core hole, corrected on a surface for the hole's periodic images. Each functional takes the same structure, which r²SCAN+rVV10 in our DFT code relaxed, mostly from a learned potential's proposal. Each element's binding energies are tied to one measured line, so the functionals' agreement on their size shows little, and it's their changes between members that test them. The runs have a frozen core, and on our test molecules r²SCAN's 2p shifts of Al, Si, P and S were on average 6 to 7% larger than all-electron PySCF's, by up to 0.6 eV, and some metals' were off by as large a share or more. A small shift whose initial- and final-state parts nearly cancel can be off by a larger one. A member with unlike atoms of an element gives the sort that its note names. Unless the quantity names an element, that atom can be of another element from one member to the next, as the one that binds comes first. Outside metals each face has its own zero, its vacuum level, so a change of binding energy between faces includes that of their potentials, and spectra wouldn't show it as it stands. Members can differ in their site and coverage, and their own records have the known errors."], "members": [{"member": "hydroxylated MgO(111), with 13.1 bridging OH per nm²", "note": "1s of F, bonded to 3 Mg of the surface; counted from free CF2's F bonded to C; its sort is unchecked against measurements", "r²SCAN": -6.75, "HSE06": -6.93, "PBEsol": -6.83}, {"member": "α-cristobalite SiO₂(101) with 4.9 single silanols per nm²", "note": "1s of F in CF2, bonded to C; counted from free CF2's F bonded to C; its sort is unchecked against measurements", "r²SCAN": -3.04, "HSE06": -3.0, "PBEsol": -3.09}, {"member": "hydroxylated monoclinic ZrO₂(-111), with 4.5 bridging OH per nm²", "note": "1s of F, bonded to Zr of the surface; counted from free CF2's F bonded to C; its sort is unchecked against measurements", "r²SCAN": -7.06, "HSE06": -7.1, "PBEsol": -7.04}, {"member": "hydroxylated monoclinic HfO₂(-111), with 2.3 terminal OH and 2.3 bridging OH per nm²", "note": "1s of F, bonded to Hf of the surface; counted from free CF2's F bonded to C; its sort is unchecked against measurements", "r²SCAN": -6.17, "HSE06": -6.21, "PBEsol": -6.19}], "agreement": {"margin": 0.1, "all methods": {"on_each_member's_sign": {"agree": 4, "disagree": 0}, "on_each_pair's_order": {"agree": 6, "disagree": 0}}, "HSE06 against r²SCAN": {"on_each_member's_sign": {"agree": 4, "disagree": 0}, "on_each_pair's_order": {"agree": 6, "disagree": 0}, "mean_difference": -0.055, "mean_absolute_difference_as_percent_of_the_mean_size": 1.3, "mean_absolute_difference_in_changes_between_members_as_percent_of_their_mean_size": 5.2}, "PBEsol against r²SCAN": {"on_each_member's_sign": {"agree": 4, "disagree": 0}, "on_each_pair's_order": {"agree": 6, "disagree": 0}, "mean_difference": -0.0325, "mean_absolute_difference_as_percent_of_the_mean_size": 0.7, "mean_absolute_difference_in_changes_between_members_as_percent_of_their_mean_size": 2.6}}}, {"quantity": "shift from the substrate's own line, of a surface atom that the species has changed, in eV", "methods_and_checks": ["Plane-wave PAW DFT in VASP 6.6.1, as the difference of total energies with and without a core hole, corrected on a surface for the hole's periodic images. Each functional takes the same structure, which r²SCAN+rVV10 in our DFT code relaxed, mostly from a learned potential's proposal. Each element's binding energies are tied to one measured line, so the functionals' agreement on their size shows little, and it's their changes between members that test them. The runs have a frozen core, and on our test molecules r²SCAN's 2p shifts of Al, Si, P and S were on average 6 to 7% larger than all-electron PySCF's, by up to 0.6 eV, and some metals' were off by as large a share or more. A small shift whose initial- and final-state parts nearly cancel can be off by a larger one. A member with unlike atoms of an element gives the sort that its note names. Unless the quantity names an element, that atom can be of another element from one member to the next, as the one that binds comes first. Outside metals each face has its own zero, its vacuum level, so a change of binding energy between faces includes that of their potentials, and spectra wouldn't show it as it stands. Members can differ in their site and coverage, and their own records have the known errors."], "members": [{"member": "hydroxylated MgO(111), with 13.1 bridging OH per nm²", "note": "2p3/2 of surface Mg bonded to 5 O, and to F of the species; its sort is unchecked against measurements", "r²SCAN": 0.38, "HSE06": 0.4, "PBEsol": 0.38}, {"member": "α-cristobalite SiO₂(101) with 4.9 single silanols per nm²", "note": "2p3/2 of surface Si bonded to 3 O, and to C of the species; its sort is unchecked against measurements", "r²SCAN": -0.33, "HSE06": -0.29, "PBEsol": -0.3}, {"member": "hydroxylated monoclinic ZrO₂(-111), with 4.5 bridging OH per nm²", "note": "3d5/2 of surface Zr bonded to 6 O, and to F of the species; its sort is unchecked against measurements", "r²SCAN": 0.27, "HSE06": 0.29, "PBEsol": 0.27}, {"member": "hydroxylated monoclinic HfO₂(-111), with 2.3 terminal OH and 2.3 bridging OH per nm²", "note": "4f7/2 of surface Hf bonded to 6 O, and to F of the species; its sort is unchecked against measurements", "r²SCAN": 0.21, "HSE06": 0.23, "PBEsol": 0.21}], "agreement": {"margin": 0.1, "all methods": {"on_each_member's_sign": {"agree": 4, "disagree": 0}, "on_each_pair's_order": {"agree": 5, "disagree": 0, "too_close_to_tell": 1}}, "HSE06 against r²SCAN": {"on_each_member's_sign": {"agree": 4, "disagree": 0}, "on_each_pair's_order": {"agree": 5, "disagree": 0, "too_close_to_tell": 1}, "mean_difference": 0.025, "mean_absolute_difference_as_percent_of_the_mean_size": 8.4, "mean_absolute_difference_in_changes_between_members_as_percent_of_their_mean_size": 2.7}, "PBEsol against r²SCAN": {"on_each_member's_sign": {"agree": 4, "disagree": 0}, "on_each_pair's_order": {"agree": 5, "disagree": 0, "too_close_to_tell": 1}, "mean_difference": 0.0075, "mean_absolute_difference_as_percent_of_the_mean_size": 2.5, "mean_absolute_difference_in_changes_between_members_as_percent_of_their_mean_size": 4.1}}}]}